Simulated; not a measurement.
{"formula": "Ba2Cu2O3", "space_group": "C2/m", "property": "effective masses", "method": {"name": "r²SCAN without spin–orbit coupling or phonons, as the bare bands' conductivity masses, averaged over each edge's carriers at 300 K", "program": "The DFT code and BoltzTraP2 26.3.1"}, "notes": ["A carrier's mass is the harmonic mean over directions.", "The distance to the next band is the least at one k-point, among the states within 0.1 eV of the edge.", "Coordinates of k are in the reciprocal axes of the conventional cell.", "The remaining notes are on the crystal's structure and ground state.", "r²SCAN binds monovalent Cu in oxides too weakly against divalent Cu and the metal, by about 0.1 eV for each Cu atom in our test against measurement. So it makes Cu₂O unstable against CuO and Cu, though the real one is stable.", "r²SCAN puts Cu's and Ag's filled d levels too high, so such a compound's gap is typically 0.8 to 1.5 eV too narrow, and can close."], "caution": "Some of these results are doubtful; see the notes after them.", "values": {"electron_mass_mₑ": 1.0, "electron_masses_by_direction_mₑ": {"at 31° from a": 0.58, "along b": 1.5, "at 31° from the normal to the ab plane": 1.7}, "electron_density_of_states_mass_mₑ": 1.1, "effective_density_of_conduction_states_at_300_K_per_cm3": 2.8e+19, "conduction_bottom_at": "Γ", "distance_to_the_next_conduction_band_eV": 0.52, "hole_mass_mₑ": 6.4, "hole_masses_by_direction_mₑ": {"at 14° from c": 3.6, "along b": 8.1, "at 14° from the normal to the bc plane": 15}, "hole_density_of_states_mass_mₑ": 21, "effective_density_of_valence_states_at_300_K_per_cm3": 2.4e+21, "valence_top_at": "zone-boundary point k = (1, 0, −0.5)", "distance_to_the_next_valence_band_eV": 0.0}, "structure": {"cell": {"a": 13.338, "b": 4.073, "c": 5.584, "beta": 103.07}, "sites": [["Ba", "4i", 0.3659, 0, 0.7064], ["Cu", "4i", 0.0838, 0, 0.7864], ["O", "2a", 0, 0, 0], ["O", "4i", 0.17, 0, 0.59]], "relaxed_in": "r²SCAN", "starting_structure": "a calculated one from the Alexandria database"}, "ground_state": {"method": "r²SCAN", "program": "dft", "energy_above_hull_meV_per_atom": 41, "magnetic_order": "none"}, "notes_on_the_results": {"notes": ["HSE06 puts the valence top at zone-boundary point k = (0.5, 0.5, 0), so the holes' masses may differ from these."], "on_the_method": {"known_error": "We have no test on bands as narrow as its holes', whose masses depend strongly on the functional, and whose real carriers often hop as small polarons, while in our tests the electrons' masses of 12 semiconductors were 8% off HSE06's."}}, "run_times": {"this_property": ["r²SCAN single point with band energies (7 atoms, 72 k-points, bands at 104 k-points): 8 s on 4 vCPUs (AMD EPYC).", "r²SCAN single point with band energies, 4 runs (7 atoms, 72 k-points): from 5 s (bands at 302 k-points) to 7 s (bands at 264 k-points) on 16 vCPUs, summing to 23 s.", "BoltzTraP2, band interpolation and Boltzmann transport (7 atoms, 3 bands, 630 irreducible k-points): 9 s on 4 vCPUs (AMD EPYC).", "Together these used 7.3 vCPU-minutes."]}}